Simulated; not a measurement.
{"formula": "TiTa2Au", "space_group": "P4mm", "property": "relaxed structure and formation energy", "method": {"name": "r²SCAN", "program": "our DFT code", "known_error": "On alloys and other crystals with few anions or none in our tests, it missed measured formation enthalpies by 0.05 eV per atom and volumes by 1.5% on average. Its competing phases and elements may have used any of our builds. Put on one zero, their energies agreed within 0.13 meV per atom in nine of ten, but about one magnetic run in fifty ended in another state."}, "notes": ["A learned potential took the relaxation's first steps, and DFT finished it. No distortion of lower symmetry was looked for, except any that an order of spins or orbitals brings, so the crystal may be unstable against one.", "The values with spin–orbit coupling rest on a further run, with no atom moved. All the others leave it out. In our tests on six compounds, our DFT code and VASP differed by 0.01 eV per atom on average in the coupling's effect on the formation energy.", "The hull is built from a list of measured and predicted phases of these elements, in the same method. Most of those were relaxed by a learned potential and then loosely by DFT, which in a few left the potential's cell as it was.", "In our tests the cohesive energies of 22 transition metals missed by 0.4 eV per atom on average, and a compound carries its elements' errors in proportion.", "The states at the Fermi level are averaged over about 0.1 eV.", "A label such as Ta1 counts that element's sites, in the structure's order.", "The formation energy is relative to ω-Ti (lower in r²SCAN than its usual form), bcc Ta and fcc Au.", "Our list of phases has no other structure of this formula, so none was compared."], "values": {"formation_energy_eV_per_atom": -0.144, "energy_above_hull_meV_per_atom": 100, "cohesive_energy_eV_per_atom": 6.15, "band_gap_eV": 0.0, "states_at_fermi_level_per_eV_per_atom": 0.91, "unenhanced_sommerfeld_coefficient_mJ_per_K2_per_mol_of_atoms": 2.14, "density_g_per_cm3": 14.47, "volume_Å3_per_atom": 17.4, "magnetic_order": "none", "formation_energy_with_spin_orbit_eV_per_atom": -0.167, "band_gap_with_spin_orbit_eV": 0.0, "states_at_fermi_level_with_spin_orbit_per_eV_per_atom": 0.91, "dimensions_of_bonding": 3, "is_polar": true, "nearest_neighbours_Å": {"Ta–Ta": 2.79, "Ti–Ta": 2.81, "Ti–Au": 2.82}, "neighbours": {"Ti": "6 Ta (4 at 2.81, 1 at 3.04 and 1 at 3.25 Å), 4 Au at 2.82 Å and 4 Ti at 3.33 Å", "Ta1": "8 Ta (4 at 2.79 and 4 at 3.33 Å), 4 Au at 2.90 Å and 2 Ti at 3.04 and 3.25 Å", "Ta2": "8 Ta (4 at 2.79 and 4 at 3.33 Å), 4 Ti at 2.81 Å and 2 Au at 3.10 and 3.20 Å", "Au": "4 Ti at 2.82 Å, 6 Ta (4 at 2.90, 1 at 3.10 and 1 at 3.20 Å) and 4 Au at 3.33 Å"}, "lowest_mixture_of_other_formulas": [{"formula": "TiAu", "space_group": "Pmma", "share_of_atoms": 0.5, "formation_energy_eV_per_atom": -0.478, "structure_is_from": "the Materials Project"}, {"formula": "Ta", "space_group": "P-42_1m", "share_of_atoms": 0.5, "formation_energy_eV_per_atom": -0.01, "lies_below_the_elements_reference": true, "structure_is_from": "the Materials Project"}], "energy_above_that_mixture_meV_per_atom": 100}, "structure": {"cell": {"a": 3.326, "c": 6.294}, "sites": [["Ti", "1a", 0, 0, 0], ["Ta", "1a", 0, 0, 0.4833], ["Ta", "1b", 0.5, 0.5, 0.2439], ["Au", "1b", 0.5, 0.5, 0.7518]], "relaxed_in": "r²SCAN", "before_relaxation": {"source": "a calculated one from the Alexandria database", "space_group": "P4mm", "cell": {"a": 3.352, "c": 6.305}, "sites": [["Ti", "1a", 0, 0, 0], ["Ta", "1a", 0, 0, 0.4814], ["Ta", "1b", 0.5, 0.5, 0.2429], ["Au", "1b", 0.5, 0.5, 0.7519]]}}, "notes_on_the_results": {"notes": ["No lower state came from starting with parallel or opposed spins."]}, "run_times": {"relaxation_and_ground_state": ["The learned potential PET-MAD, first guess at the structure, which DFT may not use (4 atoms): 12 s on 4 vCPUs (AMD EPYC).", "Our DFT code, r²SCAN single point, 15 runs: from 8 s (4 atoms, 486 k-points, light settings) to 56 s (8 atoms, 256 k-points, spin-polarised, light settings) on 4 vCPUs (Intel Xeon), summing to 6.0 min.", "Our DFT code, r²SCAN relaxation (4 atoms, 512 k-points, 6 steps): 21 s on 4 vCPUs (Intel Xeon).", "Our DFT code, r²SCAN relaxation (4 atoms, 3,072 k-points, 5 steps): 14 s on 16 vCPUs (AMD EPYC).", "Our DFT code, r²SCAN single point with band energies (4 atoms, 648 k-points, bands at 269 k-points): 26 s on 4 vCPUs (Intel Xeon).", "Our DFT code, r²SCAN single point with density of states (4 atoms, 2,000 k-points): 30 s on 4 vCPUs (Intel Xeon).", "Our DFT code, r²SCAN+SOC single point with density of states (4 atoms, 2,000 k-points): 14 s on 16 vCPUs (AMD EPYC).", "Together these used 38 vCPU-minutes."]}}